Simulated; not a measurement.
{"formula": "Cu3(AsO4)2", "space_group": "P2_1/c", "property": "orbital make-up of the electronic states", "method": {"name": "r²SCAN+U (U = 3 eV on Cu), with Löwdin's projections of the states", "program": "our DFT code", "known_error": "In our tests on eleven compounds of Cr to Ni, VASP's U, which acts on other orbitals than our DFT code's, gave the d states 1 to 9 points more of the valence edge, in one made the lowest empty state another band's, and moved the d states' centre up by up to 0.4 eV and the anion's p down by up to 0.6 in the five where those were compared, while another choice of orbitals often changes a share by 10 to 60% of itself."}, "notes": ["Our DFT code projects the states on free atoms' orbitals, made orthogonal by Löwdin's method, and our own script averages over energy, so counts and shares are approximate.", "A shell's centre is the mean energy of the middle 80% of its filled states, over all its element's atoms, and its marks are the means around their 10% and 90% points. Its count includes its share of the bonds, so a formally empty shell has one too.", "What a shell has below the lowest energy that is counted, as in the 2s bands of N, O and F, is left out, so its count can be short.", "Energies are from the valence-band top, and states are counted down to −12 eV, or −17 for As 4s. A shell may have gaps between its marks, so its centre is a mean and needn't be a level. Weight in a distant band can pull a mark far out, and the centre too.", "The U lowers the filled states of the shell that it acts on and raises the empty ones, so these figures depend on its size.", "The shares of the highest filled and the lowest empty state are means over any states that are degenerate with them. Those within 0.3 eV can differ, since a flatter band nearby can outweigh that state.", "The rest of the states lies in shells that aren't named, such as most elements' outer s, or in no orbital, as between the atoms. Most metals' empty p shells aren't projected on, so their neighbours' counts and shares take in part of that weight.", "The remaining notes are on the crystal's structure and ground state.", "In our tests on ten oxides and oxychlorides of divalent Cu, the gap in r²SCAN with a U missed measured ones by 0.4 eV on average, and was from 1.0 too narrow to 0.4 too wide.", "r²SCAN+U can choose the wrong magnetic order, or give one to a crystal that really has none."], "caution": "The crystal's structure or ground state is in some doubt; see the notes after the results.", "structure": {"cell": {"a": 5.402, "b": 11.613, "c": 5.093, "beta": 111.65}, "sites": [["Cu", "2a", 0, 0, 0], ["Cu", "4e", 0.3594, 0.1628, 0.746], ["As", "4e", 0.2366, 0.6154, 0.1083], ["O", "4e", 0.0394, 0.1853, 0.4083], ["O", "4e", 0.2315, 0.0096, 0.7887], ["O", "4e", 0.2806, 0.5829, 0.8042], ["O", "4e", 0.4897, 0.1872, 0.1735]], "relaxed_in": "r²SCAN+U (U = 3 eV on Cu)", "starting_structure": "a measured one from the Crystallography Open Database"}, "values": {"filled_shells": {"Cu 3d": {"electrons_per_atom": 9.2, "centre_eV": -3.16, "lower_mark_eV": -5.4, "upper_mark_eV": -1.2}, "As 4s": {"electrons_per_atom": 0.5, "centre_eV": -8.93, "lower_mark_eV": -9.2, "upper_mark_eV": -6.1}, "As 4p": {"electrons_per_atom": 1.2, "centre_eV": -5.07, "lower_mark_eV": -6.4, "upper_mark_eV": -2.1}, "O 2p": {"electrons_per_atom": 5.0, "centre_eV": -2.92, "lower_mark_eV": -6.5, "upper_mark_eV": -0.6}}, "shares_within_0.3_eV_of_the_valence_band_top_percent": {"O 2p": 74, "Cu 3d": 23, "the rest": 3}, "shares_within_0.3_eV_of_the_conduction_band_bottom_percent": {"Cu 3d": 69, "O 2p": 23, "As 4p": 1, "As 4s": 1, "the rest": 6}, "shares_of_the_highest_filled_state_percent": {"O 2p": 68, "Cu 3d": 29, "As 4p": 1, "the rest": 2}, "shares_of_the_lowest_empty_state_percent": {"Cu 3d": 68, "O 2p": 22, "As 4s": 2, "As 4p": 1, "the rest": 7}}, "ground_state": {"method": "r²SCAN+U", "program": "our DFT code", "energy_above_hull_meV_per_atom": 0, "magnetic_order": "antiferromagnetic"}, "notes_on_the_results": {"notes": ["The remaining notes are on the crystal's structure and ground state.", "The electrons with a U may settle in several states, and this is the lowest that a search found in this cell."]}, "run_times": {"this_property": ["Our DFT code, r²SCAN+U single point with density of states (26 atoms, 90 k-points, 660-point k-mesh for the density of states, spin-polarised): 2.6 min on 16 vCPUs (AMD EPYC)."]}}